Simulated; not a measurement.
{"formula": "Eu2ZnGe2OS6", "space_group": "P-42_1m", "property": "relaxed structure and ground state", "method": {"name": "r²SCAN+rVV10", "program": "dft", "in_general": "The crystal is relaxed with density functional theory in a plane-wave PAW code, using r²SCAN+rVV10, with spin. That is r²SCAN, a meta-GGA functional, with the nonlocal rVV10 term for dispersion forces. DFT starts from a learned potential's guess (PET-MAD or PET-OMat) where that lies near the starting structure, and from the starting structure too where the guess goes far. A few collinear magnetic orders are tried wherever a moment survives, and the relaxation keeps the starting symmetry unless such an order lowers it. All this is at 0 K, for perfectly ordered crystals, without zero-point energy, spin–orbit coupling or a Hubbard U.", "caveats": ["r²SCAN can make the volume of a compound of divalent Eu 5% too small. It also binds trivalent Eu too weakly, by about 0.6 eV for each Eu atom beyond its usual error, in our test against measurement."]}, "notes": ["r²SCAN can make the volume of a compound of divalent Eu 5% too small. It also binds trivalent Eu too weakly, by about 0.6 eV for each Eu atom beyond its usual error, in our test against measurement."], "caution": "Some of these results are doubtful; see the notes after them.", "values": {"volume_Å3_per_atom": 22.08, "density_g_per_cm3": 4.53, "formation_energy_eV_per_atom": -1.438, "cohesive_energy_eV_per_atom": 4.43, "band_gap_eV": 0.14, "least_direct_gap_eV": 0.16, "magnetic_order": "ferromagnetic", "net_spin_moment_μB_per_formula_unit": 14.0, "largest_atomic_spin_moment_μB": 6.79}, "structure": {"cell": {"a": 9.316, "c": 6.106}, "sites": [["Eu", "4e", 0.8434, 0.6566, 0.0007], ["Ge", "4e", 0.872, 0.372, 0.5806], ["Zn", "2b", 0.5, 0.5, 0.5], ["S", "8f", 0.673, 0.437, 0.752], ["S", "4e", 0.8652, 0.3652, 0.2275], ["O", "2c", 0, 0.5, 0.7036]], "relaxed_in": "r²SCAN+rVV10", "starting_structure": "a measured one from the Crystallography Open Database", "before_relaxation": {"space_group": "P-42_1m", "cell": {"a": 9.384, "c": 6.151}, "sites": [["Eu", "4e", 0.8422, 0.6578, 0.002], ["Ge", "4e", 0.8729, 0.3729, 0.5793], ["Zn", "2b", 0.5, 0.5, 0.5], ["S", "8f", 0.6759, 0.4372, 0.7482], ["S", "4e", 0.8651, 0.3651, 0.2311], ["O", "2c", 0, 0.5, 0.6976]]}}, "measured": ["The calculation began from the structure of COD 7249574 (Wang et al., CrystEngComm, 2024, doi:10.1039/D4CE01051E)."], "notes_on_the_results": {"notes": ["Relaxed Eu₂ZnGe₂OS₆: space group P-42_1m, 24 atoms in the primitive cell, 22.08 Å³ per atom, 4.53 g/cm³", "Neighbours: Eu has 1 O at 2.75 Å and 7 S at 3.00 to 3.08 Å. Ge has 1 O at 1.85 Å and 3 S (1 at 2.16 and 2 at 2.21 Å) [GeOS₃ tetrahedron, angles 100 to 117°]. Zn has 4 S at 2.30 Å [ZnS₄ tetrahedron, angles 96 to 116°]. S1 has 1 Ge at 2.21 Å, 1 Zn at 2.30 Å (Ge–S–Zn 110°) and 2 Eu at 3.00 and 3.02 Å. S2 has 1 Ge at 2.16 Å and 3 Eu (2 at 3.05 and 1 at 3.08 Å). O has 2 Ge at 1.85 Å (132° apart) and 2 Eu at 2.75 Å. The shortest Ge–Ge distance is 3.37 Å, Ge–Zn 3.70 Å and Eu–Ge 3.70 Å.", "Formation energy: −1.438 eV per atom, from distorted bcc Eu (space group Cmme, antiferromagnetic in r²SCAN+rVV10), hcp Zn (space group P6_3/mmc), Ge (space group Fd-3m), O₂ molecules and orthorhombic S₈ (space group Fddd).", "Magnetism: undecided, since the lowest states are too close to rank with confidence. One has opposed spins and no net moment, and the results here are for another, which is ferromagnetic, with a net moment of 14.00 μB per formula unit (μ₀M = 0.616 T). The moments within atomic spheres, whose radii are about 0.4 of each atom's shortest bond and so grow with it, are Eu 6.79 μB.", "No state is clearly lower than this one, of those found from 11 collinear starts. On the structure relaxed from parallel spins, rougher runs with fewer k-points give the states these energies in meV per Eu, by the share of Eu–Eu pairs that are opposed: none at 4.13 Å, none at 4.97 Å, all at 6.11 Å and none at 7.03 Å, −0.5; none at 4.13 Å, half at 4.97 Å, all at 6.11 Å and all at 7.03 Å, −0.1; parallel, 0; all at 4.13 Å, half at 4.97 Å, all at 6.11 Å and all at 7.03 Å, +0.1. With the full k-points, and relaxed only where that promised a gain, the best other state lies 0.5 meV per Eu lower. That is within these runs' error, and here parallel spins are shown. The list leaves out further states, from +0.1 up.", "Band gap (r²SCAN+rVV10): 0.14 eV, indirect, from Z to Γ. Both edges belong to the majority spin. The least direct gap within one spin is 0.16 eV, at Γ. But r²SCAN puts europium's filled 4f states too high, so the real gap may be much wider."], "on_the_method": {"caveats": ["The least direct gap within one spin is 0.16 eV, at Γ. But r²SCAN puts europium's filled 4f states too high, so the real gap may be much wider."]}}, "run_times": {"this_calculation": ["The learned potential PET-OMat, first guess at the structure, which DFT may not use (24 atoms): 8 s on 4 vCPUs (Intel Xeon).", "r²SCAN+rVV10 single point, 2 runs (24 atoms, spin-polarised): 43 s (24 k-points, light settings) and 75 s (16 k-points) on 4 vCPUs (Intel Xeon).", "r²SCAN+rVV10 single point, 16 runs (spin-polarised): from 12 s (24 atoms, 24 k-points, light settings) to 67 s (24 atoms, 72 k-points) on 16 vCPUs, summing to 7.2 min.", "r²SCAN+rVV10 relaxation (24 atoms, 45 k-points, spin-polarised, 7 steps): 44 s on 16 vCPUs (AMD EPYC).", "r²SCAN+rVV10 single point with band energies, 2 runs (24 atoms, 72 k-points, spin-polarised): 35 s (bands at 13 k-points) and 56 s (bands at 33 k-points) on 16 vCPUs (AMD EPYC).", "Together these used 2.7 vCPU-hours."]}}